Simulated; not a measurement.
{"material": "amorphous La₀.₇Al₀.₃O₀.₉₁N₀.₃₉ on Ge", "family": "amorphous insulators on silicon, germanium and other cubic channels", "design": {"channel": "Ge", "host": "La", "guest": "Al", "share": 0.3, "nitrogen": 0.3}, "what": "one cell of amorphous La₀.₇Al₀.₃O₀.₉₁N₀.₃₉", "formula": "Al13La30N17O39", "method": "Quenched from the melt with the learned potential PET-MAD, which also gave the vibrations, and relaxed with its cell in r²SCAN (our DFT code). The gap with vibrations is from one snapshot, so its difference from the gap at rest is noisy. A gap is at Γ. It passes over one filled level for every 20 anions, and up to as many empty ones that are spread over fewer than ten atoms. The optical permittivity is from r²SCAN in VASP.", "check_against_measurements": {"summary": "This method failed its check, against internal photoemission from one group on 12 channels and photoemission from seven groups on silicon. Between channels, a change in the insulator's conduction edge over the channel's valence edge was 0.68 eV off (root mean square), where 0.5 was allowed and predicting no change gives 0.70. A change of insulator was 0.69 eV off for electrons, against 0.64, and 0.87 for holes, against 0.92. Without silica, both were about twice as far off as predicting no change. Against internal photoemission, the conduction edges of insulators other than silica lay 0.5 eV too low on silicon, on average, and 0.5 eV too high on germanium. Barriers for holes were 0.7 eV too high on average, and Al₂O₃'s and HfO₂'s on silicon 0.9 to 2.3 eV too high. Nine of the alloy channels weren't compared, SiGe among them. The channel's gap, which the barrier for electrons subtracts, is unchecked, as are the density, the permittivity and the bonds.", "properties": {}}, "caveats": ["By our own rule, a cell is partly crystallised if its cations' strongest Bragg peak is over half a perfect crystal's. Glassy ones have 0.15 to 0.4 of it, and some lie between.", "The hybrid's gaps of these glasses can miss those of real films by about 2 eV either way. Silica's is 9.9 eV against a measured 8.9 (Afanas'ev and Stesmans, 2000)."], "quench_ps": 13.8, "partly_crystallised": false, "density_g_cm3": 5.313, "optical_permittivity_zz": 4.481, "gap_ev": {"r2scan": 2.437, "hse06": 3.195, "dielectric_dependent_pbe0": 3.728, "dielectric_dependent_pbe0_with_vibrations": 3.437}, "cations": {"Al": {"anions_around": 4.077, "median_bond_angstrom": 1.827}, "La": {"anions_around": 6.0, "median_bond_angstrom": 2.479}}, "largest_force_left_ev_angstrom": 0.034, "structure_from_learned_potential": {"lattice_angstrom": [[11.871, 0.0, 0.0], [0.0, 11.871, 0.0], [0.0, 0.0, 11.871]], "sites_fractional": [["O", 0.8006, 0.8504, 0.2541], ["La", 0.6978, 0.4773, 0.5827], ["N", 0.3188, 0.1947, 0.1583], ["O", 0.4257, 0.9689, 0.0833], ["La", 0.4207, 0.2744, 0.5693], ["La", 0.4858, 0.0898, 0.2221], ["N", 0.9135, 0.1524, 0.9669], ["La", 0.8724, 0.4661, 0.3076], ["O", 0.6154, 0.8287, 0.5712], ["O", 0.3966, 0.7081, 0.5284], ["Al", 0.115, 0.5574, 0.2271], ["O", 0.1711, 0.2529, 0.3595], ["La", 0.3613, 0.8143, 0.2087], ["O", 0.8296, 0.3214, 0.6699], ["N", 0.9659, 0.7779, 0.4463], ["Al", 0.9828, 0.6321, 0.4932], ["Al", 0.7807, 0.9934, 0.2989], ["La", 0.0183, 0.8095, 0.2629], ["N", 0.22, 0.6612, 0.8628], ["La", 0.2145, 0.0239, 0.0849], ["O", 0.6876, 0.6529, 0.0317], ["O", 0.1556, 0.3411, 0.6272], ["La", 0.9802, 0.1537, 0.3389], ["Al", 0.3879, 0.5607, 0.5826], ["N", 0.3966, 0.9553, 0.3463], ["O", 0.6173, 0.6321, 0.4603], ["O", 0.8405, 0.5766, 0.4699], ["O", 0.8051, 0.0079, 0.6919], ["N", 0.7782, 0.5486, 0.755], ["La", 0.0696, 0.7473, 0.9794], ["La", 0.0711, 0.26, 0.9452], ["N", 0.9728, 0.4217, 0.8674], ["Al", 0.3259, 0.7656, 0.923], ["N", 0.719, 0.9965, 0.9593], ["N", 0.0003, 0.6162, 0.1336], ["N", 0.0732, 0.1726, 0.1502], ["La", 0.9615, 0.9241, 0.5766], ["O", 0.0737, 0.0817, 0.5193], ["O", 0.2456, 0.5637, 0.6234], ["La", 0.7753, 0.8419, 0.0512], ["La", 0.1466, 0.4865, 0.7773], ["Al", 0.6313, 0.3998, 0.1772], ["Al", 0.9511, 0.0784, 0.0997], ["N", 0.984, 0.9256, 0.0555], ["O", 0.0535, 0.1389, 0.7746], ["N", 0.5205, 0.5785, 0.6656], ["La", 0.528, 0.9631, 0.8965], ["O", 0.6121, 0.2828, 0.5859], ["La", 0.2421, 0.0632, 0.4028], ["La", 0.9984, 0.2378, 0.6206], ["O", 0.6468, 0.0286, 0.3556], ["O", 0.162, 0.9359, 0.2703], ["O", 0.0995, 0.8953, 0.7298], ["O", 0.6418, 0.815, 0.8115], ["O", 0.607, 0.2526, 0.185], ["O", 0.345, 0.8655, 0.8092], ["O", 0.2421, 0.8301, 0.0315], ["La", 0.9208, 0.9962, 0.8585], ["Al", 0.1895, 0.2673, 0.2083], ["O", 0.4808, 0.1833, 0.4183], ["O", 0.8147, 0.7866, 0.6534], ["O", 0.3365, 0.0847, 0.5863], ["Al", 0.8768, 0.6707, 0.7326], ["O", 0.2547, 0.1323, 0.9175], ["O", 0.8669, 0.0036, 0.4199], ["La", 0.2293, 0.7517, 0.6821], ["O", 0.7312, 0.3327, 0.8763], ["Al", 0.5395, 0.7007, 0.5683], ["La", 0.6754, 0.231, 0.3873], ["O", 0.5386, 0.167, 0.892], ["La", 0.7321, 0.192, 0.0283], ["O", 0.26, 0.3918, 0.9217], ["O", 0.873, 0.3009, 0.409], ["La", 0.7616, 0.7641, 0.4358], ["La", 0.3938, 0.2565, 0.9837], ["N", 0.4428, 0.6867, 0.9889], ["La", 0.8614, 0.536, 0.0017], ["N", 0.5107, 0.4861, 0.1283], ["La", 0.3136, 0.5334, 0.0499], ["O", 0.9039, 0.7222, 0.8752], ["O", 0.1721, 0.4187, 0.1907], ["O", 0.0034, 0.6328, 0.6466], ["O", 0.5293, 0.7099, 0.2226], ["N", 0.3907, 0.4472, 0.4775], ["La", 0.2266, 0.0446, 0.7468], ["Al", 0.5506, 0.6384, 0.0929], ["La", 0.5041, 0.9864, 0.5053], ["Al", 0.697, 0.8904, 0.6934], ["O", 0.6564, 0.4269, 0.3287], ["Al", 0.8351, 0.4046, 0.7946], ["La", 0.1921, 0.4295, 0.4545], ["O", 0.2434, 0.6375, 0.2116], ["N", 0.8348, 0.0988, 0.2028], ["O", 0.5856, 0.0092, 0.7], ["La", 0.6842, 0.1793, 0.7443], ["La", 0.4915, 0.5481, 0.3334], ["O", 0.7741, 0.4167, 0.133], ["La", 0.6008, 0.6333, 0.8394], ["N", 0.0557, 0.5513, 0.3755]]}, "structure_after_r2scan": {"lattice_angstrom": [[12.113, -0.055, -0.126], [-0.055, 11.761, 0.066], [-0.126, 0.066, 11.806]], "sites_fractional": [["O", 0.7885, 0.8344, 0.2523], ["La", 0.6999, 0.4803, 0.6035], ["N", 0.3002, 0.2097, 0.1532], ["O", 0.3909, 0.0421, 0.0087], ["La", 0.4572, 0.2507, 0.6013], ["La", 0.4867, 0.0911, 0.1807], ["N", 0.8842, 0.1031, 0.9422], ["La", 0.8768, 0.4574, 0.3225], ["O", 0.6125, 0.8339, 0.5885], ["O", 0.4095, 0.7024, 0.5206], ["Al", 0.1103, 0.5549, 0.245], ["O", 0.1501, 0.2558, 0.3462], ["La", 0.3597, 0.783, 0.2149], ["O", 0.8567, 0.3582, 0.6754], ["N", 0.97, 0.7685, 0.4448], ["Al", 0.9865, 0.6228, 0.5014], ["Al", 0.7712, 0.9785, 0.2913], ["La", 0.9901, 0.823, 0.2546], ["N", 0.2183, 0.6703, 0.8604], ["La", 0.2052, 0.0204, 0.0861], ["O", 0.6798, 0.6681, 0.0432], ["O", 0.183, 0.3125, 0.6239], ["La", 0.9822, 0.133, 0.3218], ["Al", 0.3956, 0.5569, 0.5982], ["N", 0.3849, 0.9604, 0.2999], ["O", 0.6258, 0.6302, 0.4798], ["O", 0.8441, 0.5677, 0.4797], ["O", 0.8352, 0.9884, 0.7025], ["N", 0.7745, 0.5651, 0.7841], ["La", 0.0818, 0.7303, 0.9928], ["La", 0.0331, 0.2596, 0.9287], ["N", 0.9741, 0.4545, 0.8944], ["Al", 0.3344, 0.7464, 0.9361], ["N", 0.6297, 0.0393, 0.0168], ["N", 0.9979, 0.626, 0.159], ["N", 0.051, 0.1824, 0.1255], ["La", 0.9748, 0.9261, 0.5637], ["O", 0.0775, 0.0921, 0.5137], ["O", 0.2547, 0.5701, 0.6287], ["La", 0.7463, 0.894, 0.0318], ["La", 0.1439, 0.5025, 0.7823], ["Al", 0.639, 0.3956, 0.1987], ["Al", 0.9535, 0.0618, 0.0788], ["N", 0.0178, 0.9209, 0.0464], ["O", 0.0051, 0.1631, 0.7378], ["N", 0.521, 0.5891, 0.6857], ["La", 0.505, 0.993, 0.8544], ["O", 0.645, 0.2824, 0.5947], ["La", 0.2517, 0.08, 0.3863], ["La", 0.9991, 0.2734, 0.5798], ["O", 0.639, 0.0176, 0.3327], ["O", 0.118, 0.9761, 0.2839], ["O", 0.1305, 0.9166, 0.7063], ["O", 0.668, 0.8507, 0.8366], ["O", 0.6211, 0.2463, 0.2032], ["O", 0.3971, 0.8228, 0.821], ["O", 0.258, 0.823, 0.0417], ["La", 0.9802, 0.9644, 0.8426], ["Al", 0.1673, 0.2722, 0.1938], ["O", 0.4918, 0.165, 0.435], ["O", 0.8127, 0.781, 0.6492], ["O", 0.3362, 0.0333, 0.5635], ["Al", 0.8805, 0.6761, 0.7394], ["O", 0.1826, 0.1268, 0.9022], ["O", 0.8528, 0.9947, 0.4178], ["La", 0.2599, 0.7688, 0.6853], ["O", 0.7641, 0.3202, 0.8792], ["Al", 0.5448, 0.7019, 0.5789], ["La", 0.677, 0.215, 0.4028], ["O", 0.4001, 0.1645, 0.7746], ["La", 0.7456, 0.2035, 0.049], ["O", 0.2378, 0.3937, 0.9266], ["O", 0.8746, 0.2788, 0.4083], ["La", 0.7679, 0.7581, 0.4455], ["La", 0.3447, 0.2307, 0.9496], ["N", 0.436, 0.6649, 0.0168], ["La", 0.853, 0.5583, 0.0217], ["N", 0.5212, 0.4802, 0.1549], ["La", 0.3227, 0.494, 0.0816], ["O", 0.9309, 0.7492, 0.864], ["O", 0.1545, 0.4227, 0.1841], ["O", 0.9974, 0.623, 0.6556], ["O", 0.5308, 0.7047, 0.2422], ["N", 0.4099, 0.4342, 0.5048], ["La", 0.2071, 0.1048, 0.6978], ["Al", 0.5536, 0.6315, 0.1127], ["La", 0.4976, 0.9658, 0.4705], ["Al", 0.7107, 0.899, 0.6969], ["O", 0.6684, 0.419, 0.3491], ["Al", 0.8473, 0.4275, 0.8089], ["La", 0.2178, 0.4193, 0.4577], ["O", 0.2487, 0.6157, 0.2362], ["N", 0.8425, 0.0583, 0.1827], ["O", 0.6241, 0.035, 0.6937], ["La", 0.7682, 0.1711, 0.7433], ["La", 0.5033, 0.5372, 0.3568], ["O", 0.7735, 0.4177, 0.1417], ["La", 0.593, 0.6655, 0.8527], ["N", 0.0597, 0.5275, 0.3979]]}, "run_times": ["r²SCAN and HSE06 on the channel's crystal in our DFT code (8 atoms): 44 s on 16 vCPUs (Intel Xeon).", "melt, quench and vibrations of the glass with PET-MAD, 6 runs (99 atoms): 1,739 to 2,345 s each on 4 vCPUs (AMD EPYC).", "r²SCAN relaxation of the glass in our DFT code, 6 runs (99 atoms): 188 to 431 s each on 16 vCPUs (AMD EPYC).", "levels of the glass in our DFT code, once with HSE06 and twice with dielectric-dependent PBE0, 6 runs (99 atoms): 230 to 363 s each on 16 vCPUs (AMD EPYC).", "melt and quench of the insulator on the channel with PET-MAD, 10 runs (224 atoms): 849 to 2,322 s each on 16 vCPUs (AMD EPYC).", "r²SCAN relaxation of the stack in our DFT code, 10 runs (224 atoms): 417 to 1,387 s each on 16 vCPUs (Intel Xeon)."]}